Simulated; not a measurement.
{"formula": "Sc2RuPt3Si4", "space_group": "P-4m2", "property": "electric field gradients and quadrupole couplings", "method": {"name": "r²SCAN", "program": "dft", "known_error": "These runs use's own PAW data, which differ from the ground state's."}, "notes": ["The gradients are for atoms at rest. Vzz is the tensor's principal value of largest size. A coupling is the size of eQVzz/h, for the isotope's tabulated quadrupole moment Q (Stone, IAEA, INDC(NDS)-0833, 2021). A site's number counts its element's sites in the structure's order.", "Spin–orbit coupling is left out, which can move the gradients at and beside Pt. In our tests it moved some heavy elements' by next to nothing, and Bi's in Bi₂Se₃ by over half."], "caution": "Some of these results are doubtful; see the notes after them.", "structure": {"cell": {"a": 4.009, "c": 9.991}, "sites": [["Sc", "2g", 0, 0.5, 0.2452], ["Ru", "1a", 0, 0, 0], ["Pt", "1b", 0.5, 0.5, 0], ["Pt", "2g", 0, 0.5, 0.6342], ["Si", "1c", 0.5, 0.5, 0.5], ["Si", "1d", 0, 0, 0.5], ["Si", "2g", 0, 0.5, 0.8691]], "relaxed_in": "r²SCAN", "starting_structure": "a calculated one from the Alexandria database"}, "values": {"sites": {"Sc": {"Vzz_1e21_V_per_m2": 1.46, "asymmetry": 0.47, "isotope": "45Sc", "quadrupole_coupling_size_MHz": 7.77, "highest_NQR_line_MHz": 1.63}, "Ru": {"Vzz_1e21_V_per_m2": 0.8, "asymmetry": 0.0, "isotope": "101Ru", "quadrupole_coupling_size_MHz": 8.94, "highest_NQR_line_MHz": 2.68}, "Pt1": {"Vzz_1e21_V_per_m2": 16.5, "asymmetry": 0.0, "Vzz_axis": "along c"}, "Pt2": {"Vzz_1e21_V_per_m2": -2.96, "asymmetry": 0.52, "Vzz_axis": "along c (towards a neighbouring Si)"}, "Si1": {"Vzz_1e21_V_per_m2": -2.07, "asymmetry": 0.0}, "Si2": {"Vzz_1e21_V_per_m2": -2.18, "asymmetry": 0.0}, "Si3": {"Vzz_1e21_V_per_m2": 1.89, "asymmetry": 0.48}}}, "ground_state": {"method": "r²SCAN", "program": "dft", "energy_above_hull_meV_per_atom": 42, "magnetic_order": "none"}, "notes_on_the_results": {"notes": ["At Pt2, a coarser mesh of k-points changes the gradient by 10%.", "By Löwdin's projections in the DFT code, Pt1's d orbitals hold 8.93 electrons, and dxy + dx²−y² − (dxz + dyz)/2 − dz² is −0.10, with z along the axis of Vzz; Pt2's d orbitals hold 8.96 electrons, and dxy + dx²−y² − (dxz + dyz)/2 − dz² is −0.01, with z along the axis of Vzz. These counts move charge from anions to cations, so they compare only between sites with like neighbours, and to about 0.03 electron. A positive imbalance makes Vzz more positive, but uneven p orbitals, which aren't counted, often outweigh it.", "The gradient at Pt1 and Pt2 is what is left of large parts that cancel.", "At Sc, Ru, Si1, Si2 and Si3, a coarser mesh of k-points may change the gradient by up to a quarter, or by 0.04 × 10²¹ V/m² where it is small.", "We haven't compared a gradient at Pt1 and Pt2 with measurement, so the known error doesn't cover it."]}, "run_times": {"this_property": ["r²SCAN single point with electric field gradients (10 atoms, 2,400 k-points): 84 s on 4 vCPUs (Intel Xeon).", "r²SCAN single point with electric field gradients on a coarser k-mesh as a check (10 atoms, 1,152 k-points): 71 s on 4 vCPUs (Intel Xeon).", "r²SCAN single point (10 atoms, 576 k-points): 27 s on 4 vCPUs (AMD EPYC).", "Together these used 12 vCPU-minutes."]}}